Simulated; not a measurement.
{"step": "SiBrI3* → SiBrI2* + I*", "face": "tetragonal MoSi₂(110)", "about": "Part of a network of reactions for the thermal atomic layer deposition of MoSi2 on itself. The slab was cut from the crystal at rev-vdW-DF2's lattice (a = 3.215, c = 7.867 Å), and is 6.8 Å thick, with its lowest 50% of atoms held and Mo and Si outermost. In rev-vdW-DF2 its surface energy is 8% above that of the lowest face that was tried, (112), at chemical potentials midway between those of the film's equilibria with its two neighbouring solids. In rev-vdW-DF2's tests of this slab with Cl, CO and an adatom, a finer k-mesh than the energies' moved an energy of adsorption by up to 0.005 eV (0.2%), a wider cell (where the site was the same) by 0.007 eV (0.3%), and more held layers by 0.04 eV (2.1%), where the percentages are of those energies' mean size. The film is taken to be this form of the crystal, though it may grow in another, or be amorphous.", "method": "Plane-wave PAW DFT in our DFT code. rev-vdW-DF2 made the structures and vibrations, from starts that learned potentials proposed, and r²SCAN+rVV10, optB88-vdW and RPBE are single points on those structures. optB88-vdW is close kin to rev-vdW-DF2, so their agreement shows little, and RPBE has no dispersion, so it binds large fragments too weakly. A star marks what is adsorbed. Each fragment is alone in its cell on a clean face, where a film that grows is crowded and rough. Energies are electronic, with no zero-point energy unless they say so. The slab is Mo28Si56, with its lowest 42 atoms held, in a cell of 1.25 nm² by 25 Å, with a dipole correction. Its k-mesh is 2×2 shifted for structures and 3×3 for energies, which are extrapolated from a Gaussian smearing of 0.2 eV. Each energy had a search for lower electronic states. rev-vdW-DF2's also tested for a magnet, and the other methods have spin only where it found one. Wavenumbers are with the slab held still, so by the reduced mass the stretch of a bond to one of its atoms is too low, by up to about half where that atom is much the lighter. Reactants and products are each at their lowest found, and apart, from runs that aren't among those timed here. For a metal complex that any cycle doses, a whole silane, H2, O2, O3 and N2O, that is only among the forms in which it lands from the gas. Free molecules and solids were relaxed in rev-vdW-DF2 too, in cells and meshes of their own, and each method has one cutoff for them and the slab. Atoms count as bonded within 1.22 times the sum of their covalent radii plus 0.1 Å, and hollows of different stacking aren't told apart.", "search": "The learned potential PET-MAD began 18 scans and 40 guesses with the bonds half made, and refined the lowest, which it also tried at 24 other places. Another learned potential climbed from 32 copies of the lowest tops. DFT tried 4 of the lowest paths, and a lower one may exist. Moves between sites and conformers are taken to be faster than the step. One calculator jumped between all these structures, which is the likely cause of any warning on its trajectory's energy.", "known_errors": ["Against 15 barriers of small molecules on Ru, Rh, Ir and NiAl, derived from measurements (three are those of functionals that match molecular beams, one of them RPBE), the mean absolute error was 0.41 eV (46% of the mean size) in rev-vdW-DF2, 0.50 (55%) in r²SCAN+rVV10, 0.35 (39%) in optB88-vdW and 0.16 (18%) in RPBE. On average rev-vdW-DF2 put the 7 from the gas 0.56 eV (77%) too low, the 5 splittings on the surface 0.29 eV (31%) too low and the 3 recombinations 0.28 eV (22%) too high. In rev-vdW-DF2, 29 differences between them of over 0.2 eV (0.87 on average) were 58% off, and 86% had the right sign. So rev-vdW-DF2 missed our pass mark (0.2 eV and 25%, with differences under 50% off and 85% right in sign). RPBE met it. Trends between faces are barely tested. No measured case had a halogen, a precursor or a large ligand, or was on Mo or a silicide.", "A random 162 steps were searched again on PET-MAD alone, about three times as hard and from another seed. In rev-vdW-DF2 its top was over 0.1 eV lower (about 14% of a typical barrier) in 24, and that much higher in 11. Only 10 of the lower ones were converged saddles that lead to the products, and those were at most 0.5 eV lower.", "As a test of the program alone, VASP made r²SCAN+rVV10 single points on the same structures for 1099 steps of smaller fragments without spin. Its barriers differed from our DFT code's by a mean 0.004 eV (0.6% of their mean size), and by at most 0.03."], "outcome": "The top is a saddle that was converged on DFT's forces, with a negative curvature along its mode. DFT relaxations from its two sides gave the structures before and after it. Those could stop at 0.05 eV/Å, so either may be a shelf and no true minimum.", "top_above_the_reactants_eV": {"rev-vdW-DF2": 0.31, "r²SCAN+rVV10": 0.32, "optB88-vdW": 0.29, "RPBE": 0.29, "range": "0.03 eV, 10% of their mean size (0.03 eV without RPBE)"}, "top_above_the_free_molecule_eV": {"rev-vdW-DF2": -2.88, "r²SCAN+rVV10": -2.72, "optB88-vdW": -2.9, "RPBE": -1.17, "range": "1.73 eV, 72% of their mean size (0.18 eV without RPBE)", "signs": "agree"}, "reaction_energy_eV": {"rev-vdW-DF2": -0.82, "r²SCAN+rVV10": -0.85, "optB88-vdW": -0.78, "RPBE": -0.84, "range": "0.07 eV, 9% of their mean size (0.07 eV without RPBE)", "signs": "agree"}, "rates": {"about": "By transition-state theory, at kT/h over the highest in free energy of the top and the two sides, with no tunnelling, diffusion or count of equivalent paths. Where two fragments meet, a constant is per site, and is to be multiplied by both coverages. The adsorbate's atoms vibrate harmonically on a rigid slab, with imaginary modes and those under 50 cm⁻¹ raised to that, which understates the entropy of what is loosely bound.", "°C": [200, 300, 400], "forward": {"rev-vdW-DF2_zero_point_change_to_the_top_eV": 0.0, "rev-vdW-DF2_prefactor_over_the_top_at_300_°C_per_s": "2.5e+12", "log10_rate_constant_per_s": {"rev-vdW-DF2": [9.2, 9.7, 10.1], "r²SCAN+rVV10": [9.0, 9.6, 10.1], "optB88-vdW": [9.3, 9.8, 10.2], "RPBE": [9.4, 9.9, 10.3], "range": [0.4, 0.3, 0.2], "range_without_RPBE": [0.3, 0.2, 0.1]}}, "backward": {"rev-vdW-DF2_zero_point_change_to_the_top_eV": 0.0, "rev-vdW-DF2_prefactor_over_the_top_at_300_°C_per_s": "1.3e+12", "log10_rate_constant_per_s": {"rev-vdW-DF2": [0.1, 2.2, 3.7], "r²SCAN+rVV10": [-0.4, 1.8, 3.3], "optB88-vdW": [0.7, 2.7, 4.1], "RPBE": [0.1, 2.2, 3.7], "range": [1.1, 0.9, 0.8], "range_without_RPBE": [1.1, 0.9, 0.8]}}, "from_the_gas": {"about": "Of an ideal gas that is trapped at every collision, and then either leaves or takes this step, on 15 sites a nm².", "collisions_per_site_and_s_at_10_Pa": [3700.0, 3300.0, 3100.0], "log10_chance_per_collision": {"rev-vdW-DF2": [0.0, 0.0, 0.0], "r²SCAN+rVV10": [0.0, 0.0, 0.0], "optB88-vdW": [0.0, 0.0, 0.0], "RPBE": [0.0, 0.0, 0.0], "range": [0.0, 0.0, 0.0], "range_without_RPBE": [0.0, 0.0, 0.0]}}}, "in_rev-vdW-DF2": {"apart": {"SiBrI3*": "Si to 1 Si; I to 1 Mo (×3)", "SiBrI2*": "Si to 1 Mo and 1 Si; I to 1 Mo (×2)", "I*": "I to 1 Mo"}, "along_the_path": {"before": {"eV_against_the_top_on_the_structures_mesh": -0.32, "parting_Si2–I5_Å": 2.74, "bonded": "Si to 1 Si; I to 1 Mo (×3)"}, "top": {"eV_against_the_top_on_the_structures_mesh": 0.0, "parting_Si2–I5_Å": 3.81, "bonded": "Si to 1 Si; I to 1 Mo (×2); I to 1 Mo and 1 Si"}, "after": {"eV_against_the_top_on_the_structures_mesh": -0.05, "parting_Si2–I5_Å": 4.25, "bonded": "Si to 1 Si; I to 1 Mo (×2); I to 1 Mo and 1 Si"}}, "at_the_top": {"bonds_to_the_slab_Å": {"Si2–Si(s)": [2.52], "I3–Mo(s)": [2.88], "I4–Mo(s)": [2.86], "I5–Mo(s)": [2.86], "I5–Si(s)": [3.1]}, "own_bonds_Å": {"Br1–Si2": 2.28, "Si2–I3": 2.63, "Si2–I4": 2.62}, "bader_charge_e": -0.69, "bader_charges_e": {"Br1": -0.6, "Si2": 0.99, "I3": -0.35, "I4": -0.34, "I5": -0.4}, "work_function_eV": {"clean": 4.45, "with_it": 4.81}, "d_band_centre_of_the_bonded_atoms_when_clean_eV": -0.11, "largest_move_of_a_slab_atom_Å": 0.27, "wavenumbers_cm-1": "35i 23 27 34 37 60 66 76 95 101 108 111 245 274 381", "structure_Å": "Br1 0.00 0.00 4.90; Si2 0.27 -0.75 2.76; I3 2.82 -1.38 2.83; I4 -1.32 -2.84 2.80; I5 -1.15 2.78 2.63; Si(s) 0.11 -0.50 0.26; Mo(s) 2.75 -1.11 -0.04; Mo(s) -1.55 -2.60 -0.05; Si(s) -1.54 4.41 0.02; Mo(s) -0.73 1.94 -0.07"}}, "run_times": ["a search for a fragment's poses with the learned potential PET-MAD (89 atoms): 644 s on 16 vCPUs (AMD EPYC).", "a search for a step's saddles with the learned potential PET-MAD (89 atoms): 1,280 s on 16 vCPUs (Intel Xeon).", "rev-vdW-DF2 search for a saddle and its ends in our DFT code, with the learned potential PET-MAD choosing the steps, 3 runs (89 atoms): 438 to 1,849 s each on 16 vCPUs (AMD EPYC, Intel Xeon).", "rev-vdW-DF2 relaxation of a slab in our DFT code (84 atoms): 23 s on 16 vCPUs (AMD EPYC).", "rev-vdW-DF2 single point on a slab in our DFT code, with a search for lower electronic states, 3 runs (84 to 89 atoms): 23 to 402 s each on 16 vCPUs (AMD EPYC, Intel Xeon).", "r²SCAN+rVV10 single point on a slab in our DFT code, with a search for lower electronic states, 2 runs (84 to 89 atoms): 89 to 239 s each on 16 vCPUs (AMD EPYC, Intel Xeon).", "optB88-vdW single point on a slab in our DFT code, with a search for lower electronic states, 2 runs (84 to 89 atoms): 34 to 105 s each on 16 vCPUs (AMD EPYC, Intel Xeon).", "RPBE single point on a slab in our DFT code, with a search for lower electronic states, 2 runs (84 to 89 atoms): 37 to 119 s each on 16 vCPUs (AMD EPYC, Intel Xeon).", "searches for saddles and their ends with a learned potential, and not DFT (89 atoms): 20 s on one shared H100.", "rev-vdW-DF2 force constants of an adsorbate by finite differences in our DFT code (89 atoms): 690 s on 16 vCPUs (Intel Xeon)."]}